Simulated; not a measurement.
{"formula": "La3Au", "space_group": "Pnma", "property": "plasma frequency and Fermi velocity", "method": {"name": "r²SCAN", "program": "The DFT code and BoltzTraP2 26.3.1", "known_error": "In our tests on 28 metals, its plasma frequencies missed the measured ones by 13% in the median and were mostly too high, most of all in the magnets Fe and FeSn, at 1.7 and 2.6 times the measured."}, "notes": ["BoltzTraP2 interpolated the bands from 3402 irreducible k-points. The sums over the Fermi surface are at 300 K, without spin–orbit coupling. The plasma frequency is Drude's, unscreened. All electrons are taken to have one mean free path λ, which isn't calculated. Correlations that make electrons heavier are left out.", "These are the figures of the magnetic order that is given, and can change much with that order."], "caution": "The crystal's structure or ground state is in some doubt; see the notes after the results.", "structure": {"cell": {"a": 7.386, "b": 10.58, "c": 6.918}, "sites": [["La", "4c", 0.0168, 0.25, 0.1409], ["La", "8d", 0.185, 0.0582, 0.6751], ["Au", "4c", 0.3882, 0.25, 0.9307]], "relaxed_in": "r²SCAN", "starting_structure": "a calculated one from the Alexandria database"}, "values": {"plasma_frequency_eV": 1.88, "rms_fermi_velocity_1e5_m_per_s": 2.25, "resistivity_times_mean_free_path_1e-16_ohm_m2": 33.4, "lowest_plasma_frequency_eV": 1.74, "highest_plasma_frequency_eV": 1.97, "resistivity_times_mean_free_path_along_best_axis_1e-16_ohm_m2": 29.7, "resistivity_times_mean_free_path_along_worst_axis_1e-16_ohm_m2": 40.1, "spin_polarisation_of_current_percent": 15}, "ground_state": {"method": "r²SCAN", "program": "dft", "energy_above_hull_meV_per_atom": 17, "magnetic_order": "ferromagnetic", "kind_of_order_is_decided_in_this_method": false}, "notes_on_the_results": {"notes": ["The plasma frequency is 1.97 eV along a, 1.94 along c and 1.74 along b, with a root mean square of 1.88.", "The resistivity times λ is 29.7 × 10⁻¹⁶ Ω m² along c, 32.2 along a and 40.1 along b, with a harmonic mean of 33.4.", "The mean plasma frequency is 1.43 eV for the majority spin and 1.23 eV for the minority spin, which add in squares. In these sums the two spins have 0.50 and 0.41 states per eV and atom, with root-mean-square velocities of 2.30 and 2.18 × 10⁵ m/s. With one relaxation time, the current's spin polarisation is 15%, in favour of the majority spin.", "The remaining notes are on the crystal's structure and ground state.", "The magnetic order is undecided, since the lowest states are too close to rank with confidence. DFT often gives a metal weak moments that the real one lacks, so this one's may not be real."]}, "run_times": {"this_property": ["r²SCAN single point with band energies, 17 runs (16 atoms, 180 k-points, spin-polarised): from 2.4 min (bands at 36 k-points) to 9.3 min (bands at 567 k-points) on 16 vCPUs, summing to 89 min.", "BoltzTraP2, band interpolation and Boltzmann transport, 5 runs (16 atoms): from 4 s (27 bands, 36 irreducible k-points) to 19 s (28 bands, 1,240 irreducible k-points) on 4 vCPUs (AMD EPYC), summing to 41 s.", "BoltzTraP2, band interpolation and Boltzmann transport (16 atoms, 27 bands, 3,402 irreducible k-points): 51 s on 32 vCPUs (AMD EPYC).", "Together these used 24 vCPU-hours."]}}